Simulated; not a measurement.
{"formula": "La8RuRh5", "space_group": "I-4", "property": "orbital make-up of the electronic states", "method": {"name": "r²SCAN, with Löwdin's projections of the states", "program": "our DFT code", "known_error": "In our tests on 61 crystals, our DFT code and VASP agreed within 0.05 eV on a centre and 1 point on a share nine times in ten, but another choice of orbitals often changes a share by 10 to 60% of itself, and typically moves a centre by 0.1 eV, or by 0.3 for an early metal's d and 0.7 for a metal's p."}, "notes": ["Our DFT code projects the states on free atoms' orbitals, made orthogonal by Löwdin's method, and our own script averages over energy, so counts and shares are approximate.", "A shell's centre is the mean energy of the middle 80% of its filled states, over all its element's atoms, and its marks are the means around their 10% and 90% points. Its count includes its share of the bonds, so a formally empty shell has one too.", "Energies are from the Fermi level, and states are counted down to −12 eV, or −17 for La 5d. A shell may have gaps between its marks, so its centre is a mean and needn't be a level. Weight in a distant band can pull a mark far out, and the centre too.", "Densities of states are of both spins, and are converged to about 5%, except beside narrow peaks and in dips. Those at the Fermi level are averaged over about 0.1 eV, so beside a steep edge they take in its tail.", "The rest of the states lies in shells that aren't named, such as most elements' outer s, or in no orbital, as between the atoms. Most metals' empty p shells aren't projected on, so their neighbours' counts and shares take in part of that weight.", "The d shell of La is wide enough to take in part of the neighbours' states, so its weight in the filled states and at the Fermi level can be too high.", "The f shell of La is empty in the free atom, so its count is mixed in from other states, and its weight in the filled states and at the Fermi level depends much on the projection."], "structure": {"cell": {"a": 8.95, "c": 9.032}, "sites": [["La", "8g", 0.0517, 0.2993, 0.9295], ["La", "8g", 0.0533, 0.1958, 0.321], ["Ru", "2a", 0, 0, 0], ["Rh", "2c", 0, 0.5, 0.25], ["Rh", "8g", 0.1209, 0.2478, 0.6235]], "relaxed_in": "r²SCAN", "starting_structure": "a calculated one from the Alexandria database"}, "values": {"filled_shells": {"La 5d": {"electrons_per_atom": 2.1, "centre_eV": -2.05, "lower_mark_eV": -3.1, "upper_mark_eV": -0.4}, "La 4f": {"electrons_per_atom": 0.2, "centre_eV": -1.81, "lower_mark_eV": -2.8, "upper_mark_eV": -0.6}, "Ru 4d": {"electrons_per_atom": 7.5, "centre_eV": -1.62, "lower_mark_eV": -2.6, "upper_mark_eV": -1.0}, "Rh 4d": {"electrons_per_atom": 8.4, "centre_eV": -2.28, "lower_mark_eV": -3.0, "upper_mark_eV": -1.5}}, "states_at_the_fermi_level_per_eV_per_atom": 0.49, "mean_states_per_eV_per_atom_in_ranges_from_the_fermi_level": {"−1.5 to 0 eV": 0.77, "−0.3 to 0 eV": 0.61, "0 to 0.3 eV": 0.65, "0 to 1.5 eV": 0.86}, "shares_at_the_fermi_level_percent": {"La 5d": 61, "Rh 4d": 9, "La 4f": 5, "Ru 4d": 3, "the rest": 21}, "states_at_the_fermi_level_per_eV_per_atom_of_its_element": {"La 5d": 0.51, "La 4f": 0.047, "Ru 4d": 0.23, "Rh 4d": 0.13}}, "ground_state": {"method": "r²SCAN", "program": "our DFT code", "energy_above_hull_meV_per_atom": 22, "magnetic_order": "none"}, "notes_on_the_results": {"notes": ["Within 1.5 eV of the Fermi level the density of states, per eV and atom and averaged over about 0.1 eV, is highest (1.79) at the lower end of that range. Within 1.5 eV of the Fermi level it is lowest (0.12) at −0.75 eV."]}, "run_times": {"this_property": ["Our DFT code, r²SCAN single point with density of states (14 atoms, 6×6×6 k-mesh, 11×11×11 k-mesh for the density of states): 1.9 min on 16 vCPUs (AMD EPYC)."]}}